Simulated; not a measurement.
{"material": "amorphous Si₉₅Al₅ oxynitride with 24% N", "family": "silicate glasses and oxynitrides", "design": {"base": "Si", "second": "Al", "second_percent": 5, "third": null, "third_percent": 0, "fourth": null, "fourth_percent": 0, "nitrogen": 24}, "nominal_atomic_percent": {"Al": 1.81, "N": 15.32, "O": 48.5, "Si": 34.38}, "method": "One cell of this glass, which learned potentials quenched from the melt and DFT then relaxed. One cell's values scatter about the glass's. Springs kept the hot anions from pairing. So fast a quench leaves more disorder than a real glass has, and the composition may really crystallise or unmix. VASP then calculated the cells in r²SCAN+rVV10 at one k-point, without spin. A cell counts as relaxed if no force is over 0.15 eV/Å. A learned potential proposes how the ions follow a strain or a field, and directions in which it slides are pinned. That can leave one cell's modulus a fifth too high. The moduli are Voigt's averages, an upper bound. Neighbours are counted within 1.32 times the cation's usual distance to its three nearest anions, and their means are over the cations. The mean bond length averages each kind of bond's median. The formation energy is from the elements' crystals and molecules, whose runs had their own cutoff and k-meshes, with no correction. The electrons' responses are plain r²SCAN's. The spectrum is of independent electrons on a finer mesh, with the empty bands raised by HSE06's shift. Tauc's line is fitted where α is 30,000 to 200,000 per cm, and no gap is given where it ends well below the cells' lowest transitions. The index is at 633 nm, from ε∞ in a finite field, with that spectrum's dispersion.", "check_against_measurements": {"summary": "Against measurements on dense films and bulk glasses of oxides and oxynitrides, this method's mean error, and its root-mean-square error in a change, were: density 1% low and 5% (45 cases); Young's modulus 18% low and 21% (29 cases); index 1% high and 3% (34 cases); dielectric constant κ 3% low and 37% (76 cases); Tauc gap 13% low and 23% (31 cases, and 1 with no value). Over amorphous materials of all sorts, they were 1% high and 2% for 50 bond lengths, and 1% high and 13% for 53 coordination numbers. No formation energy or thermal conductivity was compared.", "properties": {"density": {"bar": "met", "least_change_taken_as_resolved": "12%"}, "Young's modulus": {"bar": "missed, with an error in a change of 21% (23% among films), against a bar of 11% and 64% for predicting no change", "least_change_taken_as_resolved": "26%"}, "refractive index": {"bar": "missed, with an error in a change of 4.1% among films, against a bar of 3.5% and 19% for predicting no change", "least_change_taken_as_resolved": "7%"}, "dielectric constant κ": {"bar": "missed, with an error in a change of 37% (45% among films), against a bar of 15% and 90% for predicting no change", "least_change_taken_as_resolved": "57%"}, "Tauc gap": {"bar": "missed, with an error in a change of 23%, against a bar of 9% and 39% for predicting no change", "least_change_taken_as_resolved": "26%"}, "mean bond length": {"bar": "missed, with an error in a change of 2.7% among films, against a bar of 2% and 22% for predicting no change", "least_change_taken_as_resolved": "4%"}, "mean coordination number": {"bar": "missed, with an error in a change of 13% (15% among films), against a bar of 10% and 69% for predicting no change", "least_change_taken_as_resolved": "17%"}}}, "atoms_in_the_cell": {"Al": 2, "N": 16, "O": 51, "Si": 36}, "density_g_per_cm3": 2.465, "youngs_modulus_gpa": 113.906, "mean_coordination": 4.026, "mean_bond_length_angstrom": 1.667, "formation_energy_ev_per_atom": -2.42, "static_dielectric_constant": 4.983, "refractive_index": 1.607, "tauc_gap_ev": 5.662, "bulk_modulus_gpa": 77.66, "shear_modulus_gpa": 45.361, "electronic_dielectric_constant": 2.54, "hse06_gap_between_levels_at_gamma_ev": 3.827, "failures": [], "structure_from_the_learned_potential": {"cubic_cell_side_angstrom": 11.253, "positions_angstrom": {"Al": [[7.1, 10.698, 6.332], [9.34, 10.134, 4.04]], "N": [[2.976, 4.051, 5.069], [0.179, 4.163, 8.669], [6.954, 3.676, 0.84], [9.131, 1.858, 0.71], [0.596, 1.568, 1.884], [0.111, 10.11, 1.047], [2.432, 3.83, 2.243], [2.212, 0.022, 10.642], [7.505, 4.314, 3.335], [3.453, 1.352, 1.626], [5.908, 3.332, 9.441], [2.519, 8.67, 11.111], [9.565, 8.705, 8.368], [9.271, 4.56, 5.026], [9.837, 4.064, 1.705], [2.697, 6.129, 0.827]], "O": [[2.344, 8.027, 2.744], [9.437, 0.503, 9.639], [5.853, 0.626, 5.531], [0.783, 8.355, 7.459], [8.313, 0.282, 7.256], [10.578, 11.181, 3.49], [9.234, 9.116, 2.581], [6.123, 6.828, 8.092], [1.687, 6.38, 9.526], [3.298, 0.001, 7.954], [2.094, 4.031, 10.59], [0.462, 9.399, 9.748], [9.254, 7.045, 6.31], [9.782, 8.247, 11.246], [9.7, 2.437, 3.495], [7.906, 11.189, 4.572], [5.134, 10.115, 6.695], [3.849, 5.964, 3.268], [8.575, 10.494, 0.481], [9.758, 9.403, 5.569], [5.994, 5.794, 10.565], [4.991, 3.679, 3.15], [3.866, 9.413, 4.451], [2.674, 4.52, 7.914], [1.415, 8.72, 5.01], [6.936, 0.916, 10.387], [3.31, 8.326, 6.808], [7.113, 5.415, 6.037], [1.149, 2.644, 6.366], [1.845, 10.547, 3.063], [8.997, 4.795, 7.753], [4.588, 10.383, 0.39], [5.532, 7.66, 5.597], [4.543, 5.488, 6.51], [5.668, 1.009, 7.999], [10.255, 2.047, 7.717], [4.609, 7.921, 1.465], [7.448, 9.019, 6.634], [7.651, 7.693, 9.957], [6.664, 1.77, 2.99], [4.451, 4.117, 0.446], [7.244, 2.633, 5.438], [10.968, 10.883, 7.704], [1.595, 1.88, 8.784], [5.047, 8.19, 10.13], [3.636, 1.602, 6.132], [2.15, 1.807, 3.995], [4.182, 1.267, 10.087], [9.027, 4.024, 10.255], [10.007, 6.332, 9.592], [1.912, 6.307, 6.152]], "Si": [[3.549, 4.361, 3.468], [2.985, 5.11, 6.41], [4.567, 0.497, 6.903], [2.193, 2.094, 2.37], [5.82, 1.715, 9.46], [9.88, 4.79, 9.122], [1.683, 4.739, 9.184], [11.111, 9.384, 8.275], [1.256, 9.941, 11.018], [5.817, 6.415, 6.591], [2.459, 2.445, 5.419], [8.47, 0.635, 10.931], [2.907, 4.4, 0.701], [2.365, 9.237, 3.809], [10.293, 2.293, 1.94], [8.98, 8.605, 6.719], [3.635, 0.475, 0.309], [4.271, 8.839, 0.148], [5.845, 4.183, 10.83], [1.813, 7.916, 6.348], [2.193, 7.08, 10.847], [6.94, 1.286, 4.506], [6.418, 3.329, 2.451], [9.65, 0.576, 8.04], [2.709, 0.788, 9.21], [6.195, 7.106, 9.691], [9.236, 4.018, 3.33], [8.66, 3.515, 0.504], [3.426, 7.024, 2.136], [7.551, 4.128, 4.99], [8.964, 5.522, 6.343], [0.466, 11.146, 2.397], [9.246, 7.768, 9.79], [4.489, 8.882, 5.861], [9.7, 9.467, 1.079], [0.485, 2.637, 7.841]]}}, "structure_relaxed_by_dft": {"cubic_cell_side_angstrom": 11.235, "positions_angstrom": {"Al": [[7.071, 10.675, 6.332], [9.318, 10.115, 4.038]], "N": [[2.966, 4.04, 5.058], [0.172, 4.159, 8.65], [6.944, 3.668, 0.835], [9.117, 1.853, 0.71], [0.608, 1.564, 1.862], [0.109, 10.093, 1.048], [2.427, 3.832, 2.242], [2.209, 0.039, 10.636], [7.504, 4.287, 3.323], [3.472, 1.372, 1.623], [5.909, 3.336, 9.41], [2.525, 8.671, 11.101], [9.545, 8.714, 8.365], [9.258, 4.575, 5.011], [9.828, 4.056, 1.702], [2.709, 6.127, 0.818]], "O": [[2.339, 8.015, 2.728], [9.427, 0.493, 9.628], [5.822, 0.628, 5.519], [0.77, 8.334, 7.45], [8.281, 0.279, 7.255], [10.545, 11.167, 3.468], [9.22, 9.088, 2.588], [6.121, 6.808, 8.08], [1.689, 6.372, 9.504], [3.295, 11.225, 7.946], [2.08, 4.023, 10.576], [0.471, 9.393, 9.73], [9.243, 7.033, 6.334], [9.781, 8.224, 11.232], [9.715, 2.433, 3.5], [7.884, 11.16, 4.577], [5.132, 10.095, 6.688], [3.86, 5.962, 3.269], [8.561, 10.468, 0.488], [9.746, 9.388, 5.565], [5.986, 5.79, 10.556], [4.987, 3.667, 3.161], [3.857, 9.396, 4.445], [2.672, 4.498, 7.906], [1.408, 8.703, 4.999], [6.927, 0.917, 10.382], [3.304, 8.306, 6.8], [7.095, 5.402, 6.024], [1.128, 2.644, 6.345], [1.846, 10.537, 3.057], [8.959, 4.77, 7.741], [4.596, 10.383, 0.381], [5.531, 7.644, 5.579], [4.529, 5.483, 6.495], [5.663, 1.003, 7.988], [10.218, 2.054, 7.705], [4.621, 7.921, 1.467], [7.427, 8.999, 6.63], [7.64, 7.693, 9.942], [6.651, 1.753, 2.981], [4.445, 4.099, 0.436], [7.234, 2.625, 5.432], [10.951, 10.876, 7.679], [1.591, 1.88, 8.761], [5.032, 8.176, 10.103], [3.611, 1.597, 6.132], [2.137, 1.8, 3.983], [4.176, 1.279, 10.066], [9.011, 4.004, 10.236], [9.984, 6.319, 9.571], [1.891, 6.286, 6.149]], "Si": [[3.548, 4.359, 3.465], [2.975, 5.094, 6.4], [4.558, 0.499, 6.892], [2.198, 2.095, 2.361], [5.819, 1.72, 9.444], [9.854, 4.778, 9.101], [1.674, 4.732, 9.169], [11.096, 9.378, 8.261], [1.257, 9.933, 11.006], [5.806, 6.401, 6.581], [2.443, 2.44, 5.405], [8.462, 0.629, 10.921], [2.905, 4.395, 0.698], [2.357, 9.221, 3.799], [10.287, 2.286, 1.93], [8.964, 8.598, 6.719], [3.64, 0.49, 0.307], [4.278, 8.836, 0.148], [5.839, 4.177, 10.805], [1.803, 7.897, 6.339], [2.189, 7.083, 10.826], [6.922, 1.276, 4.501], [6.406, 3.316, 2.442], [9.626, 0.577, 8.027], [2.7, 0.787, 9.197], [6.188, 7.097, 9.677], [9.236, 4.012, 3.329], [8.647, 3.512, 0.506], [3.436, 7.016, 2.13], [7.54, 4.121, 4.977], [8.952, 5.511, 6.337], [0.466, 11.132, 2.391], [9.235, 7.761, 9.774], [4.485, 8.861, 5.851], [9.69, 9.441, 1.086], [0.471, 2.634, 7.824]]}}, "run_times": ["melt and quench on the learned potential PET-MAD-S 1.6 (with VASP's single points, to correct its pressure), 6 runs (100 to 105 atoms): 6,913 to 9,561 s each on 4 vCPUs (AMD EPYC).", "r²SCAN+rVV10 relaxation in VASP, 6 runs (100 to 105 atoms): 264 to 548 s each on 16 vCPUs (AMD EPYC).", "r²SCAN response to a field in VASP, 4 runs (100 to 105 atoms): 899 to 1,549 s each on 16 vCPUs (AMD EPYC).", "r²SCAN+rVV10 force constants in VASP, 4 runs (100 to 105 atoms): 380 to 867 s each on 16 vCPUs (AMD EPYC, Intel Xeon).", "r²SCAN+rVV10 elastic constants in VASP, 6 runs (100 to 105 atoms): 645 to 1,072 s each on 16 vCPUs (AMD EPYC).", "HSE06 levels in VASP, 4 runs (100 to 105 atoms): 84 to 192 s each on 16 vCPUs (AMD EPYC).", "r²SCAN optical spectrum in VASP, 4 runs (100 to 105 atoms): 415 to 784 s each on 16 vCPUs (AMD EPYC).", "r²SCAN response to a field in VASP (again, by damped steps, as the Born charges had missed their sum rule), 2 runs (100 to 102 atoms): 1,937 to 1,994 s each on 16 vCPUs (AMD EPYC)."]}